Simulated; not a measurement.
{"formula": "K3CrPu2Te6", "space_group": "C2/m", "property": "effective masses", "method": {"name": "r²SCAN+rVV10 without spin–orbit coupling or phonons, as the bare bands' conductivity masses, averaged over each edge's carriers at 300 K", "program": "The DFT code and BoltzTraP2 26.3.1", "known_error": "We have no test on magnets or on bands as narrow as its electrons', whose masses depend strongly on the functional, and whose real carriers often hop as small polarons."}, "notes": ["A carrier's mass is the harmonic mean over directions.", "The distance to the next band is the least at one k-point, among the states within 0.1 eV of the edge.", "A density-of-states mass is that of one band with both spins which would hold as many carriers.", "The moments are held in their order, which a real crystal may have lost at 300 K. Another order, even of nearly the same energy, can halve or double a heavy mass.", "In reality an actinide's 5f bands are much changed by spin–orbit coupling and by correlation, which are left out, so the figures for any edge that is made of them are only a rough guide.", "Coordinates of k are in the reciprocal axes of the conventional cell.", "The remaining notes are on the crystal's structure and ground state.", "A partly filled 5f shell has several states in r²SCAN, and a calculation can end in one that is up to 0.1 eV per atom above the lowest, with another gap and another ranking of the magnetic orders.", "r²SCAN+rVV10 can choose the wrong magnetic order, or give one to a crystal that really has none."], "caution": "Some of these results are doubtful; see the notes after them.", "values": {"electron_mass_mₑ": 3.7, "electron_masses_by_direction_mₑ": {"at 2° from a": 2.5, "along b": 2.8, "at 2° from the normal to the ab plane": 20}, "electron_density_of_states_mass_mₑ": 5.0, "effective_density_of_conduction_states_at_300_K_per_cm3": 2.8e+20, "conduction_bottom_at": "zone-boundary point k = (0, 1, 0.5)", "distance_to_the_next_conduction_band_of_its_spin_eV": 0.0, "distance_to_the_conduction_bottom_of_the_other_spin_eV": 1.19, "hole_mass_mₑ": 0.39, "hole_masses_by_direction_mₑ": {"along b": 0.19, "at 4° from a": 0.44, "at 4° from the normal to the ab plane": 4.1}, "hole_density_of_states_mass_mₑ": 0.37, "effective_density_of_valence_states_at_300_K_per_cm3": 5.7e+18, "valence_top_at": "Γ", "distance_to_the_next_valence_band_of_its_spin_eV": 0.46, "distance_to_the_valence_top_of_the_other_spin_eV": 0.78}, "structure": {"cell": {"a": 7.636, "b": 13.443, "c": 8.425, "beta": 108.11}, "sites": [["K", "2a", 0, 0, 0], ["K", "4g", 0, 0.3241, 0], ["Cr", "2d", 0, 0.5, 0.5], ["Pu", "4h", 0, 0.1647, 0.5], ["Te", "4i", 0.2638, 0, 0.7072], ["Te", "8j", 0.2192, 0.3472, 0.7013]], "relaxed_in": "r²SCAN+rVV10", "starting_structure": "a calculated one from the Alexandria database"}, "ground_state": {"method": "r²SCAN+rVV10", "program": "dft", "energy_above_hull_meV_per_atom": 41, "magnetic_order": "ferromagnetic", "kind_of_order_is_decided_in_this_method": false}, "notes_on_the_results": {"notes": ["Spin–orbit coupling, which is left out, takes much of r²SCAN+rVV10's gap, so the real masses may be far from these, and even several times lighter.", "HSE06 puts the conduction bottom near k = (0.6, 0, −0.28), so the electrons' masses may differ from these.", "The gap of these bands, 0.17 eV, is well under HSE06's, 0.87, so a light band's mass is probably too light.", "The real crystal may be a metal, without these band edges.", "The remaining notes are on the crystal's structure and ground state.", "The ground state's moments on plutonium are the spins alone, without the orbital moments that spin–orbit coupling brings. The real moments on plutonium, and their order, may be quite different, or they may vanish.", "The magnetic order is undecided, since the states that were compared may fill their orbitals differently.", "The gap depends on the magnetic order: on the k-points of the final runs in r²SCAN+rVV10, an order with opposed spins at +11.3 meV per Cr or Pu atom has a gap about 0.3 eV wider than the given order's.", "Calculated moments can open a gap as narrow as this crystal's in one that is really a metal, as r²SCAN's do in TaSe₂, though a real gap may also be wider."]}, "run_times": {"this_property": ["r²SCAN+rVV10 single point with band energies, 6 runs (12 atoms, 100 k-points, spin-polarised): from 79 s (bands at 55 k-points) to 6.6 min (bands at 320 k-points) on 16 vCPUs (Intel Xeon), summing to 22 min.", "BoltzTraP2, band interpolation and Boltzmann transport (12 atoms, 6 bands, 708 irreducible k-points): 24 s on 4 vCPUs (AMD EPYC).", "Together these used 5.8 vCPU-hours."]}}